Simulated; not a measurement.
{"material": "perovskite SrHfO₃ with 4 Ca for Sr in 8 formula units, with its cations in a quasi-random order, stress-free", "wanted": "its permittivity, soft modes and gap, as a capacitor's dielectric", "series": ["perovskite SrMO₃ with 4 Ca for Sr in 8 formula units, with its cations in a quasi-random order, stress-free: M changes", "perovskite SrHfO₃ with 4 M for Sr in 8 formula units, with its cations in a quasi-random order, stress-free: M changes", "perovskite SrHfO₃ with n times 1 Ca for Sr, with its cations in a quasi-random order, stress-free: the share changes", "perovskite AHfO₃ with 4 Ca for A in 8 formula units, with its cations in a quasi-random order, stress-free: A changes"], "method": "Plane-wave PAW DFT in VASP 6.6.1 (a patched build, r10), at 0 K and without spin, in a neutral periodic cell, Sr₄Ca₄Hf₈O₂₄. It has a cutoff of 600 eV, mostly the GW potentials, a correction for Pulay stress, and 8 k-points, moved a quarter of a step off Γ. Its cations' order is the one in that cell whose pair correlations are nearest to a random alloy's. The learned potential PET-MAD searched for distortions from 34 shaken starts, and PBEsol relaxed its lowest 3 minima and went on from the lowest. As the cell repeats, its added Ca atoms form an endless network of sites under 4 Å apart. Each functional relaxed the atoms and the lattice itself, and went on downhill wherever a vibration at Γ was unstable, alone or with a strain, whose stiffness was taken from the learned potential. So only distortions with this cell's period were tried. Force constants are by central differences: along all 117 directions in PBEsol, and along the soft and polar ones (21 in r²SCAN+rVV10 and 21 in the LDA) in the others, with PBEsol's between the rest. Optical permittivities and Born charges are by perturbation theory, which VASP doesn't have for meta-GGAs. So each permittivity that is labelled r²SCAN+rVV10 has that functional's structure and forces, but PBEsol's optical part and Born charges on that structure. For fields of 1 MV/cm, the atoms are relaxed at fixed strain under the field's forces on their zero-field Born charges, with the symmetry that the field leaves. Gaps are on a finer mesh through Γ. A hybrid's is for the r²SCAN+rVV10 structure, as PBEsol's gap there plus the hybrid's change from it on a coarse mesh. The dielectric-dependent hybrid is PBE0 with its share of exact exchange set to 1 over PBEsol's mean optical permittivity there.", "definitions": "Permittivities are relative and at fixed strain, for one domain with classical ions at 0 K, and have no part from moving walls, hopping defects or carriers. a, b and c are the conventional axes of the ideal perovskite structure, as this cell deforms them. Where it shears them, values along a, b and c are along the three perpendicular directions that lie nearest to them. A mean is a third of the trace. A numerical range is for every force constant being 0.1 eV/Å² stiffer or softer, and a permittivity is given as over a value where a direction that carries a dipole is too flat to resolve. The permittivity between two fields is the change in electric displacement over the change in field, each applied to the relaxed cell. An axis's soft mode is the lowest transverse vibration that gives at least a tenth of the ions' permittivity along it, or else the one that gives most. Where several give about a tenth, a slight change in the forces can change which that is. A negative frequency is an imaginary one. A polar distortion is one that allows a polarisation which the ions on their ideal sites wouldn't, and may be only a dopant's off-centring. Shifts are from the nearest ideal sites, less the anions' mean shift. Their polarisation has no part from the electrons, and includes that of the atoms that move around a dopant or vacancy, which isn't ferroelectricity. Space groups hold within 0.012 Å, and coordinations are Hoppe's effective ones. A cell's framework is the bonds of the cations on Hf's sites, up to 1.3 times each one's mean length. The cell counts as its phase while it keeps most of the ideal framework's bonds, gains few others, and keeps roughly its shape, so it may be tilted, distorted, or rebuilt around a dopant.", "known_errors": ["Against measurements, where the first method is judged by marks that were set beforehand. In these checks alone, a cell with any polar distortion counts as having a 1/ε of 0, since none of the measured crystals is ferroelectric.", "1/ε of zirconates, hafnates, scandates and like perovskites at room temperature, in r²SCAN+rVV10, PBEsol and the LDA: 22 values are off by a mean 10%, 13% and 11%, or with signs −2.5%, −8% and −2.3% (mark 20%). That passes.", "1/ε between undoped oxides or their axes, in r²SCAN+rVV10, PBEsol and the LDA: 20 changes are off by 23%, 24% and 26% of their mean size (mark 50%); the sign is right in 20, 20 and 20 of 20 (mark 80%). That passes. Scored again afterwards, with each polar cell's own permittivity: 20 changes are off by 24%, 26% and 26% of their mean size; the sign is right in 20, 19 and 20 of 20.", "1/ε with doping or alloying, in rutile, perovskites and MgO, where Al in rutile has only a sign, in r²SCAN+rVV10, PBEsol and the LDA: 7 changes are off by 132%, 122% and 136% of their mean size (mark 50%); the sign is right in 8, 5 and 7 of 10 (mark 80%). That misses. Scored again afterwards, with each polar cell's own permittivity: 7 changes are off by 62%, 72% and 63% of their mean size; the sign is right in 8, 6 and 7 of 10.", "The permittivity in a field has no check against measurements for such oxides.", "Undoped oxides' soft modes at room temperature, in r²SCAN+rVV10, PBEsol and the LDA: 11 values are off by a mean 17%, 27% and 15%, or with signs −14%, −27% and −9% (mark 15%). That misses.", "Undoped oxides' lattice constants at room temperature, in r²SCAN+rVV10, PBEsol and the LDA: 12 values are off by a mean 0.2%, 0.3% and 1.2%, or with signs −0.2%, −0.3% and −1.2% (mark 0.5%). That passes.", "Undoped oxides' optical permittivity, which for the first method is PBEsol's on its structure, in r²SCAN+rVV10, PBEsol and the LDA: 7 values are off by a mean 15%, 16% and 15%, or with signs 15%, 16% and 15% (mark 10%). That misses.", "Undoped oxides' gaps, mostly optical ones, in HSE06, the dielectric-dependent hybrid, r²SCAN+rVV10, PBEsol and the LDA: 18 values are off by a mean 8%, 6%, 29%, 42% and 40%, or with signs −2.6%, 3.0%, −29%, −42% and −40% (mark 10%); 11 changes are off by 38%, 20%, 38%, 48% and 43% of their mean size (mark 50%); the sign is right in 10, 11, 10, 9 and 10 of 11 (mark 80%). That passes.", "A ferroelectric cell's permittivity is that of one frozen domain. So a dopant or strain that makes it more polar can lower it here, and yet raise it at room temperature, by bringing the Curie point nearer. No such permittivity has a check against measurements.", "A finer k-mesh moved a soft mode's force constant by up to 0.1 eV/Å² in rutile, anatase and SrTiO₃, which is about 3% of a permittivity of 100, and 30% of one of 1,000. Equivalent axes can differ by as much. Four cases were repeated whole on finer meshes, which moved their gaps by under 1%.", "In the first 63 repeats in Quantum ESPRESSO, with other potentials, PBEsol's 1/ε differed by a median 3%. Soft crystals differed more: KTaO₃'s permittivity was about 330 here and 2,500 there, and BaO's 109 and 75.", "A doped cell is one arrangement, and not an average over them. So the arrangement, and the cell's shape, can decide the sign of a change, and of a trend with the share.", "The learned potential slightly favours polar forms. Of the first 135 cells that were searched again from another seed, two ended lower, by 1 and 4 meV per formula unit. "], "doubts": ["Some of these results are doubtful; see the notes after them."], "static_permittivity_along_a_b_c": {"r²SCAN+rVV10": [32.2, 27.1, 23.9], "PBEsol": [37.0, 29.8, 25.9], "LDA": [34.6, 27.5, 24.0]}, "mean_static_permittivity": {"r²SCAN+rVV10": 27.7, "PBEsol": 30.9, "LDA": 28.7}, "optical_permittivity_along_a_b_c": {"PBEsol on the r²SCAN+rVV10 structure": [4.41, 4.44, 4.47], "PBEsol": [4.41, 4.44, 4.48], "LDA": [4.43, 4.47, 4.51]}, "along a (the most polarisable axis in PBEsol)": {"static_permittivity's_numerical_range": {"r²SCAN+rVV10": [30.9, 33.8], "PBEsol": [35.1, 39.6], "LDA": [32.9, 36.9]}, "permittivity_between_fields_of_±1_MV_per_cm": {"r²SCAN+rVV10": 32.1, "PBEsol": 36.8, "LDA": 34.5}, "polarisation_gained_in_each_field_uC_per_cm2": {"r²SCAN+rVV10": [2.75, 2.75], "PBEsol": [3.17, 3.17], "LDA": [2.97, 2.97]}, "energy_stored_in_each_field_J_per_cm3": {"r²SCAN+rVV10": [1.37, 1.37], "PBEsol": [1.58, 1.58], "LDA": [1.48, 1.48]}}, "soft_mode_along_a_b_c_per_cm": {"r²SCAN+rVV10": [138, 194, 194], "PBEsol": [178, 155, 185], "LDA": [124, 190, 190]}, "its_share_of_the_ions'_permittivity": {"r²SCAN+rVV10": [0.17, 0.19, 0.13], "PBEsol": [0.1, 0.11, 0.1], "LDA": [0.11, 0.12, 0.1]}, "the_cell's_lowest_and_highest_optical_vibration_per_cm": {"PBEsol": [62, 800]}, "gap_eV": {"r²SCAN+rVV10": 4.89, "PBEsol": 4.3, "LDA": 4.27, "HSE06": 6.0, "dielectric-dependent hybrid": 6.52}, "dielectric-dependent_hybrid's_share_of_exact_exchange": 0.225, "space_group": {"r²SCAN+rVV10": "Pm, with a polar distortion", "PBEsol": "Pm, with a polar distortion", "LDA": "Pm, with a polar distortion"}, "a_b_c_A": {"r²SCAN+rVV10": [4.024, 4.027, 4.035], "PBEsol": [4.02, 4.024, 4.033], "LDA": [3.983, 3.988, 4.0]}, "angles_deg": {"r²SCAN+rVV10": [89.0, 90.0, 90.0], "PBEsol": [88.9, 90.0, 90.0], "LDA": [88.8, 90.0, 90.0]}, "volume_per_formula_unit_A3": {"r²SCAN+rVV10": 65.39, "PBEsol": 65.23, "LDA": 63.51}, "mean_polar_shift_of_Hf_along_a_b_c_A": {"r²SCAN+rVV10": [0.0, 0.007, 0.007], "PBEsol": [0.0, 0.006, 0.007], "LDA": [0.0, 0.006, 0.007]}, "polarisation_of_the_ions'_shifts_by_formal_charges_uC_per_cm2": {"r²SCAN+rVV10": 2.0, "PBEsol": 1.8, "LDA": 2.0}, "mean_angle_at_the_anions_that_join_octahedra_deg": {"r²SCAN+rVV10": 151.4, "PBEsol": 150.7, "LDA": 149.9}, "what_explains_them_in_r²SCAN+rVV10": {"by_element": {"Sr": {"mean_bond_A": 2.608, "shortest_bond_A": 2.453, "coordination": 7.5, "largest_shift_A": 0.23, "mean_PBEsol_born_charge_along_a_b_c_e": [2.43, 2.54, 2.44]}, "Ca": {"mean_bond_A": 2.498, "shortest_bond_A": 2.341, "coordination": 6.6, "largest_shift_A": 0.29, "mean_PBEsol_born_charge_along_a_b_c_e": [2.42, 2.4, 2.59]}, "Hf": {"mean_bond_A": 2.079, "shortest_bond_A": 2.059, "coordination": 6.0, "largest_shift_A": 0.04, "mean_PBEsol_born_charge_along_a_b_c_e": [5.64, 5.63, 5.7]}, "O": {"largest_shift_A": 0.61, "mean_PBEsol_born_charge_along_a_b_c_e": [-2.69, -2.7, -2.74]}}, "framework's_bonds": {"ideal": 48, "lost": 0, "new": 0}, "valence_edge": {"over_the_mean_potential_at_the_oxygen_cores_eV": 121.48, "elements'_shares": {"O": 0.93, "Hf": 0.05}}, "conduction_edge": {"over_the_mean_potential_at_the_oxygen_cores_eV": 126.38, "elements'_shares": {"Hf": 0.83, "O": 0.07, "Sr": 0.06}}}, "changes": {"from": "perovskite SrHfO₃, stress-free", "1000 over the mean static permittivity": {"r²SCAN+rVV10": -0.3, "PBEsol": -0.9, "LDA": -1.2, "methods_agree_on_the_sign": "too close to tell"}, "the permittivity between fields of ±1 MV/cm along the most polarisable axis": {"r²SCAN+rVV10": 4.0, "PBEsol": 5.4, "LDA": 5.3, "methods_agree_on_the_sign": "yes"}, "the gap, in eV": {"r²SCAN+rVV10": 0.11, "PBEsol": 0.12, "LDA": 0.13, "HSE06": 0.14, "dielectric-dependent hybrid": 0.13, "methods_agree_on_the_sign": "yes"}}, "r²SCAN+rVV10_structure": {"cell_A": [[8.049, 0.0, 0.0], [0.0, 8.054, 0.071], [0.0, 0.071, 8.071]], "fractional_positions": {"Sr": "0.0000 0.9870 0.9797; 0.0000 0.9783 0.4863; 0.0000 0.4861 0.4747; 0.5000 0.0170 0.0191", "Ca": "0.0000 0.4723 0.9871; 0.5000 0.0230 0.5173; 0.5000 0.5285 0.0172; 0.5000 0.5178 0.5302", "Hf": "0.2530 0.2533 0.2486; 0.2525 0.2526 0.7491; 0.2526 0.7475 0.2517; 0.2519 0.7477 0.7517; 0.7470 0.2533 0.2486; 0.7475 0.2526 0.7491; 0.7474 0.7475 0.2517; 0.7481 0.7477 0.7517", "O": "0.2111 0.2111 0.9991; 0.0000 0.2178 0.2943; 0.3011 0.0000 0.2953; 0.2949 0.3000 0.4975; 0.0000 0.3057 0.7264; 0.2079 0.0000 0.7127; 0.2968 0.7870 0.0014; 0.0000 0.8013 0.2277; 0.1988 0.5012 0.2010; 0.2126 0.7057 0.5023; 0.0000 0.7087 0.8045; 0.3072 0.4992 0.7943; 0.7889 0.2111 0.9991; 0.5000 0.2909 0.1886; 0.6989 0.0000 0.2953; 0.7051 0.3000 0.4975; 0.5000 0.1900 0.7654; 0.7921 0.0000 0.7127; 0.7032 0.7870 0.0014; 0.5000 0.6798 0.2816; 0.8012 0.5012 0.2010; 0.7874 0.7057 0.5023; 0.5000 0.7850 0.6903; 0.6928 0.4992 0.7943"}}, "notes_on_the_results": {"doubts": ["In PBEsol the cell is polar, so its permittivity may be a frozen ferroelectric's, and far from that at room temperature."]}, "run_times": ["a search with the learned potential PET-MAD, 3 runs (20 to 40 atoms): 56 to 216 s each on 16 vCPUs (AMD EPYC, Intel Xeon).", "PBEsol relaxation in VASP, 4 runs (40 atoms): 271 to 408 s each on 32 vCPUs (AMD EPYC, Intel Xeon).", "PBEsol forces on displaced atoms in VASP, 8 runs (40 atoms): 1,080 to 2,612 s each on 32 vCPUs (AMD EPYC, Intel Xeon).", "r²SCAN+rVV10 relaxation in VASP (40 atoms): 928 s on 32 vCPUs (Intel Xeon).", "PBEsol permittivity and Born charges by perturbation theory in VASP, 2 runs (40 atoms): 1,540 to 1,830 s each on 32 vCPUs (AMD EPYC, Intel Xeon).", "r²SCAN+rVV10 forces on displaced atoms in VASP, 6 runs (40 atoms): 927 to 1,659 s each on 32 vCPUs (AMD EPYC, Intel Xeon).", "r²SCAN+rVV10 relaxation under constant forces in VASP (40 atoms): 854 s on 32 vCPUs (Intel Xeon).", "r²SCAN+rVV10 levels on a fine mesh in VASP (40 atoms): 575 s on 32 vCPUs (Intel Xeon).", "PBEsol relaxation under constant forces in VASP (40 atoms): 301 s on 32 vCPUs (AMD EPYC).", "PBEsol levels on a fine mesh in VASP, 2 runs (40 atoms): 672 to 877 s each on 32 vCPUs (AMD EPYC).", "LDA relaxation in VASP (40 atoms): 252 s on 32 vCPUs (Intel Xeon).", "LDA forces on displaced atoms in VASP, 5 runs (40 atoms): 222 to 942 s each on 32 vCPUs (AMD EPYC, Intel Xeon).", "LDA permittivity and Born charges by perturbation theory in VASP (40 atoms): 2,201 s on 32 vCPUs (AMD EPYC).", "LDA relaxation under constant forces in VASP (40 atoms): 355 s on 32 vCPUs (AMD EPYC).", "LDA levels on a fine mesh in VASP (40 atoms): 506 s on 32 vCPUs (AMD EPYC).", "HSE06 single point in VASP, 3 runs (20 to 40 atoms): 391 to 1,539 s each on 32 vCPUs (AMD EPYC).", "dielectric-dependent hybrid single point in VASP (40 atoms): 994 s on 32 vCPUs (AMD EPYC).", "PBEsol relaxation in VASP, 4 runs (20 atoms): 111 to 195 s each on 16 vCPUs (AMD EPYC, Intel Xeon).", "PBEsol forces on displaced atoms in VASP, 4 runs (20 atoms): 451 to 791 s each on 16 vCPUs (AMD EPYC, Intel Xeon).", "r²SCAN+rVV10 relaxation in VASP, 2 runs (20 atoms): 703 to 967 s each on 16 vCPUs (AMD EPYC).", "PBEsol permittivity and Born charges by perturbation theory in VASP, 2 runs (20 atoms): 519 to 544 s each on 16 vCPUs (AMD EPYC).", "r²SCAN+rVV10 forces on displaced atoms in VASP, 4 runs (20 atoms): 689 to 811 s each on 16 vCPUs (AMD EPYC).", "LDA relaxation in VASP, 2 runs (20 atoms): 231 to 301 s each on 16 vCPUs (AMD EPYC).", "LDA forces on displaced atoms in VASP, 5 runs (20 atoms): 120 to 584 s each on 16 vCPUs (AMD EPYC).", "PBEsol levels on a fine mesh in VASP, 2 runs (20 atoms): 204 to 229 s each on 16 vCPUs (AMD EPYC)."]}